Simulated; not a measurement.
{"film": "amorphous Y₂O₃", "guest": "Sr", "method": "Plane-wave PAW DFT in our DFT code, at Γ, in fixed periodic cells with one added atom of the guest. Many starts were proposed by a learned potential, and r²SCAN found every structure here, with a cutoff of 330 eV, coarse grids and a held total spin. Energies are single points at those structures, with a free spin and the program's search for lower electronic states, in r²SCAN, r²SCAN+rVV10 and PBEsol at 570 eV, and in HSE06 and DD-PBE0 at 510 eV. (The cutoffs are smooth, and the program's warnings quote their upper ends, 10% higher.) Another method may prefer another site, spin or path than r²SCAN's. DD-PBE0 is PBE0 with 1/ε∞ of exact exchange, here 0.26. A full shell with a wide gap was tested for a magnetic state only in r²SCAN. There is no spin–orbit coupling, and no thermal or zero-point term. A cell's highest filled and lowest empty Kohn–Sham levels are given where they lie at the guest, shifted for its images, which can put them outside the gap.", "cells": "The film is modelled by 6 periodic cells, with no surface, which were chosen from 12 for a low energy and a wide gap. First the learned potential PET-MAD-S 1.6 quenched them from the melt at a median rate of about 600 K/ps, with springs to keep hot anions from pairing. r²SCAN, in an earlier build of our DFT code, then aged each by keeping whichever of over 100 local disturbances lowered it, and r²SCAN+rVV10 relaxed it to zero stress. This record uses 1 of them. Cell 1 is left out, as its film partly crystallised during the searches.", "check_against_measurements": "We found no measured energy of solution or charge level to check these against. Ten ions' bonds in silica, two silicate glasses and As₂Se₃ were a mean of 3.7% from those in X-ray absorption, and mostly too long, which missed our mark of 3%. The measured ions have compensating charges nearby, which these lack, and six are in a glass of another composition.", "known_errors": "Cells scatter by a median 0.14 eV, and in 10 trials another seed's first search moved the stablest energy by a mean of 0.15 eV (each about 6% of a typical one), and at worst by 0.65 eV. In cells four times as large, 9 energies at charge +1 moved by a mean of 0.02 eV (about 1%), 16 at +2 by 0.10 eV (2%), and 10 at higher charges by 0.25 eV (5%), and at worst by 0.53 eV. About a tenth of charged sites have a potential that is centred away from the guest, and can be further off. VASP's r²SCAN, at the same structures, differed from 21 energies of solution by a mean of 0.04 eV (1.5%). A search twice as hard found a site over 0.1 eV lower for 16 of 81 charges, and ended that much higher for 3. Real films have rarer and deeper sites, and other defects, than a few small cells do, and their density may differ.", "film_alone": {"atoms_in_a_cell": {"O": 63, "Y": 42}, "density_g_per_cm3": 5.19, "r²SCAN_permittivity_at_Γ_as_a_median_of_three_cells": {"static": 17.87, "optical": 3.85}, "gap_at_Γ_eV": {"r²SCAN": 4.22, "r²SCAN+rVV10": 4.15, "PBEsol": 3.64, "HSE06": 5.21, "DD-PBE0": 6.03}}, "definitions": "An energy of solution is that of moving one atom from its own crystal (fcc Sr, relaxed in each semilocal method on a dense mesh), or from the vacuum, to the lowest site found in a cell. Any electrons go to or from the middle of that method's gap. A real contact sets another Fermi level, and each eV higher adds the charge × 1 eV, so a negative energy needn't mean that the metal dissolves. A charge is the whole cell's, and needn't be the guest's oxidation state. Its images are corrected by Kumagai and Oba's scheme. Charges from 0 to +2 were tried. A learned potential relaxed over 100 starts in a cell, in its voids and its bonds, and at each charge r²SCAN relaxed the lowest few and some others. In cell 2 r²SCAN also started from low sites found there for In, Ag and Ca. The guest replaces no atom, so a slow reaction with the film could end lower. A charge has values only if r²SCAN leaves no loose electron, hole or spin in the film in at least half of the cells, though the film's own bonds may take up or give a pair of electrons. A level under 0 or over the gap lies in a band. Two of the film's atoms count as bonded up to 0.33 Å over their covalent radii's sum, unless both are Si, Ge, B or P and they share two or more N, O or C neighbours. A bond is listed as broken or made only if their distance also changes by over 0.5 Å, and a metal's contacts with metals, Si or Ge aren't listed.", "stablest_charge_at_mid-gap": {"r²SCAN": "+2", "r²SCAN+rVV10": "+2", "PBEsol": "+2", "HSE06": "+2", "DD-PBE0": "+2"}, "methods_agree_on": {"the_sign_from_its_crystal": true, "the_sign_from_the_free_atom": true}, "charges_with_no_value": {"0": "In r²SCAN an electron lies in the film, away from the guest, in most or all of the cells.", "+1": "In r²SCAN an electron lies in the film, away from the guest, in most or all of the cells."}, "run_times": ["the guest's starting places, by geometry alone: 7 s on 4 vCPUs (AMD EPYC 9755).", "relaxations with a learned potential, and not DFT, 6 runs (106 atoms): 5 to 19 s each on one shared H100.", "relaxations at each charge, in r²SCAN at the searches' cutoff, in our DFT code (106 atoms): 39 s on one H100.", "relaxations at each charge, in r²SCAN at the searches' cutoff, in our DFT code, 2 runs (106 atoms): 2 to 228 s each on 4 vCPUs (AMD EPYC 9755).", "single points in r²SCAN, then r²SCAN+rVV10, then PBEsol, with the search for lower states, in our DFT code, 2 runs (105 to 106 atoms): 120 to 181 s each on 8 vCPUs (AMD EPYC, AMD EPYC 9755).", "single points in HSE06, then DD-PBE0, with the search for lower states, in our DFT code (105 atoms): 14 s on one H200.", "relaxations of the film with the guest taken out, in r²SCAN at the searches' cutoff, in our DFT code (105 atoms): 89 s on 4 vCPUs (AMD EPYC 9755).", "single points in r²SCAN, with the search for lower states, in our DFT code (105 atoms): 121 s on 8 vCPUs (AMD EPYC 9755).", "single points in HSE06, then DD-PBE0, with the search for lower states, in our DFT code (106 atoms): 15 s on one H100.", "the free atom in r²SCAN, in our DFT code (1 atoms): 42 s on 8 vCPUs (AMD EPYC).", "the free atom in r²SCAN+rVV10, in our DFT code (1 atoms): 44 s on 8 vCPUs (AMD EPYC).", "the free atom in PBEsol, in our DFT code (1 atoms): 8 s on 8 vCPUs (AMD EPYC).", "the free atom in HSE06, in our DFT code (1 atoms): 36 s on 8 vCPUs (AMD EPYC).", "the free atom in DD-PBE0, in our DFT code (1 atoms): 62 s on 8 vCPUs (AMD EPYC 9755).", "the guest's own crystal, relaxed in r²SCAN, in our DFT code (1 atoms): 41 s on 8 vCPUs (AMD EPYC).", "the guest's own crystal, relaxed in r²SCAN+rVV10, in our DFT code (1 atoms): 44 s on 8 vCPUs (AMD EPYC).", "the guest's own crystal, relaxed in PBEsol, in our DFT code (1 atoms): 12 s on 8 vCPUs (AMD EPYC)."]}